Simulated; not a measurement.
{"formula": "Y2Co2Ni15", "space_group": "R-3m", "property": "plasma frequency and Fermi velocity", "method": {"name": "r²SCAN", "program": "The DFT code and BoltzTraP2 26.3.1", "known_error": "In our tests on 28 metals, its plasma frequencies missed the measured ones by 13% in the median and were mostly too high, most of all in the magnets Fe and FeSn, at 1.7 and 2.6 times the measured."}, "notes": ["BoltzTraP2 interpolated the bands from 672 irreducible k-points. The sums over the Fermi surface are at 300 K, without spin–orbit coupling. The plasma frequency is Drude's, unscreened. All electrons are taken to have one mean free path λ, which isn't calculated. Correlations that make electrons heavier are left out.", "These are the figures of the magnetic order that is given, and can change much with that order.", "The remaining notes are on the crystal's structure and ground state.", "r²SCAN puts the magnetic metals Cr, Fe and Co too low in energy beside many of their compounds, so one that has been made can seem unstable, most of all where that element is among its competing phases.", "r²SCAN can give a metal moments that are too large, or that the real one lacks, and can choose the wrong order."], "structure": {"cell": {"a": 8.219, "c": 11.98}, "sites": [["Y", "6c", 0, 0, 0.3412], ["Co", "6c", 0, 0, 0.0956], ["Ni", "9d", 0.5, 0, 0.5], ["Ni", "18f", 0.2937, 0, 0], ["Ni", "18h", 0.1657, 0.8343, 0.1775]], "relaxed_in": "r²SCAN", "starting_structure": "a calculated one from the Alexandria database"}, "values": {"plasma_frequency_eV": 3.12, "rms_fermi_velocity_1e5_m_per_s": 2.11, "resistivity_times_mean_free_path_1e-16_ohm_m2": 15.7, "lowest_plasma_frequency_eV": 3.1, "highest_plasma_frequency_eV": 3.13, "resistivity_times_mean_free_path_along_best_axis_1e-16_ohm_m2": 15.4, "resistivity_times_mean_free_path_along_worst_axis_1e-16_ohm_m2": 15.8, "spin_polarisation_of_current_percent": 62}, "ground_state": {"method": "r²SCAN", "program": "dft", "energy_above_hull_meV_per_atom": 29, "magnetic_order": "ferromagnetic"}, "notes_on_the_results": {"notes": ["The plasma frequency is 3.13 eV in the ab plane and 3.10 along c, with a root mean square of 3.12.", "The resistivity times λ is 15.8 × 10⁻¹⁶ Ω m² in the ab plane and 15.4 along c, with a harmonic mean of 15.7.", "The mean plasma frequency is 2.81 eV for the majority spin and 1.36 eV for the minority spin, which add in squares. In these sums the two spins have 0.15 and 0.88 states per eV and atom, with root-mean-square velocities of 4.95 and 0.99 × 10⁵ m/s. With one relaxation time, the current's spin polarisation is 62%, in favour of the majority spin."]}, "run_times": {"this_property": ["r²SCAN single point with band energies, 13 runs (19 atoms, 500 k-points, spin-polarised): from 47 s (bands at 145 k-points) to 3.6 min (bands at 224 k-points) on 16 vCPUs, summing to 27 min.", "BoltzTraP2, band interpolation and Boltzmann transport, 4 runs (19 atoms): from 6 s (25 bands, 50 irreducible k-points) to 16 s (26 bands, 672 irreducible k-points) on 4 vCPUs (AMD EPYC), summing to 42 s.", "Together these used 7.1 vCPU-hours."]}}